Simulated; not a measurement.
{"fragment": "CH3C(CH)OH", "formula": "C3H5O", "face": "Rh(111)", "about": "Part of a network of reactions for the thermal atomic layer deposition of Rh on itself. The slab was cut from the crystal at rev-vdW-DF2's lattice (a = 3.811 Å), and is 6.6 Å thick, with its lowest 50% of atoms held. In rev-vdW-DF2's tests of this slab with Cl, CO and an adatom, a finer k-mesh than the energies' moved an energy of adsorption by up to 0.01 eV (0.6%), a wider cell (where the site was the same) by 0.04 eV (2.1%), and more held layers by 0.06 eV (3.0%), where the percentages are of those energies' mean size. The clean slab has no moment in rev-vdW-DF2, but r²SCAN+rVV10 has a magnetic state that is 3 meV an atom lower, which isn't used.", "method": "Plane-wave PAW DFT. rev-vdW-DF2 made the structures and vibrations, from starts that learned potentials proposed, and r²SCAN+rVV10, optB88-vdW and RPBE are single points on those structures. optB88-vdW is close kin to rev-vdW-DF2, so their agreement shows little, and RPBE has no dispersion, so it binds large fragments too weakly. A star marks what is adsorbed. Each fragment is alone in its cell on a clean face, where a film that grows is crowded and rough. Energies are electronic, with no zero-point energy unless they say so. The slab is Rh64, with its lowest 32 atoms held, in a cell of 1.01 nm² by 25 Å, with a dipole correction. Its k-mesh is 2×2 shifted for structures and 3×3 shifted for energies, which are extrapolated from a Gaussian smearing of 0.2 eV. Each energy had a search for lower electronic states. rev-vdW-DF2's also tested for a magnet, and the other methods have spin only where it found one. Free molecules and solids were relaxed in rev-vdW-DF2 too, in cells and meshes of their own, and each method has one cutoff for them and the slab. Atoms count as bonded within 1.22 times the sum of their covalent radii plus 0.1 Å, and hollows of different stacking aren't told apart. Wavenumbers are with the slab held still, so by the reduced mass the stretch of a bond to one of its atoms is too low, by up to about half where that atom is much the lighter.", "search": "The learned potential PET-MAD relaxed 56 starts, which were made by docking it at random sites. It then tried 32 changes to the lowest. Another learned potential relaxed 96 more starts. DFT relaxed 5 of the proposed structures.", "known_errors": ["Against 9 binding energies of H, O and small molecules on Ru, Rh and Ir, derived from measurements, the mean absolute error was 0.33 eV (29% of the mean size) in rev-vdW-DF2, 0.49 (43%) in r²SCAN+rVV10, 0.33 (29%) in optB88-vdW and 0.29 (25%) in RPBE. In rev-vdW-DF2, all of them were too strong. RPBE's error is mostly that of NH₃ and two alkanes, which it binds too weakly or not at all. In rev-vdW-DF2, 7 differences between them of over 0.2 eV (0.61 on average) were 25% off, and 100% had the right sign. So rev-vdW-DF2 missed our pass mark (0.2 eV and 25%, with differences under 50% off and 85% right in sign). Trends between faces are barely tested. No measured case had a halogen, a precursor or a large ligand, or was on Mo or a compound.", "A random 75 early fragments were searched again, about three times as hard and from another seed. In rev-vdW-DF2 that found a state over 0.1 eV lower (3% of a mean formation energy) in 6 of them, by at most 0.8 eV. The larger ones among them had had about 50 to 65 starts on PET-MAD, where later ones have 112."], "formation_energy_eV": {"reaction": "3 CH4(g) + H2O(g) → CH3C(CH)OH* + 4.5 H2(g)", "rev-vdW-DF2": 2.34, "r²SCAN+rVV10": 2.44, "optB88-vdW": 2.38, "RPBE": 3.9, "range": "1.56 eV, 56% of their mean size (0.10 eV without RPBE)", "signs": "agree"}, "in_rev-vdW-DF2": {"bonded": "C to 3 Rh; C to 1 Rh; O to 1 Rh", "bonds_to_the_slab_Å": {"C1–Rh(s)": [2.0, 2.14, 2.42], "C3–Rh(s)": [2.13], "O8–Rh(s)": [2.26]}, "own_bonds_Å": {"C1–H2": 1.12, "C1–C3": 1.43, "C3–C4": 1.5, "C4–H5": 1.1, "C4–H6": 1.1, "C4–H7": 1.1, "C3–O8": 1.43, "O8–H9": 0.98}, "bader_charge_e": -0.21, "bader_charges_e": {"C1": -0.26, "H2": 0.04, "C3": 0.36, "C4": 0.03, "H5": 0.02, "H6": 0.04, "H7": 0.02, "O8": -1.02, "H9": 0.56}, "work_function_eV": {"clean": 5.43, "with_it": 4.57}, "d_band_centre_of_the_bonded_atoms_when_clean_eV": -1.77, "largest_move_of_a_slab_atom_Å": 0.14, "wavenumbers_cm-1": "97 118 150 215 252 260 353 466 471 545 579 702 761 956 990 1021 1126 1148 1351 1359 1423 1427 2773 2919 2982 3034 3511", "poses_and_their_eV_above_it_on_the_structures_mesh": [["C to 3 Rh; C to 1 Rh; O to 1 Rh", 0.0], ["C to 3 Rh; H to 1 Rh; C to 1 Rh", 0.01], ["C to 3 Rh; H to 1 Rh; C to 1 Rh", 0.03], ["C to 3 Rh; C to 1 Rh; O to 1 Rh", 0.03], ["C to 2 Rh; C to 1 Rh", 0.16]], "structure_Å": "C1 0.00 0.00 1.56; H2 0.84 0.53 2.08; C3 -0.38 -1.26 2.13; C4 0.37 -1.93 3.25; H5 0.23 -3.02 3.21; H6 1.44 -1.73 3.16; H7 0.00 -1.56 4.22; O8 -1.79 -1.49 2.20; H9 -1.94 -2.42 2.48; Rh(s) 0.30 -1.57 0.13; Rh(s) -1.06 0.85 0.08; Rh(s) 1.68 0.82 0.02; Rh(s) -2.43 -1.54 0.03"}, "run_times": ["a search for a fragment's poses with the learned potential PET-MAD (73 atoms): 161 s on 16 vCPUs (AMD EPYC).", "relaxations with a learned potential, and not DFT (73 atoms): 14 s on one shared H100.", "rev-vdW-DF2 relaxation of a slab, 6 runs (64 to 73 atoms): 27 to 137 s each on 16 vCPUs (AMD EPYC).", "rev-vdW-DF2 single point on a slab, with a search for lower electronic states, 4 runs (64 to 73 atoms): 18 to 276 s each on 16 vCPUs (AMD EPYC).", "r²SCAN+rVV10 single point on a slab, with a search for lower electronic states, 2 runs (64 to 73 atoms): 101 to 165 s each on 16 vCPUs (AMD EPYC).", "optB88-vdW single point on a slab, with a search for lower electronic states, 2 runs (64 to 73 atoms): 40 to 57 s each on 16 vCPUs (AMD EPYC).", "RPBE single point on a slab, with a search for lower electronic states, 2 runs (64 to 73 atoms): 29 to 52 s each on 16 vCPUs (AMD EPYC).", "rev-vdW-DF2 force constants of an adsorbate by finite differences in the DFT code, 2 runs (73 atoms): 355 to 426 s each on 16 vCPUs (AMD EPYC)."]}